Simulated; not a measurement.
{"formula": "Ca3Mg3In2", "space_group": "P-62m", "property": "plasma frequency and Fermi velocity", "method": {"name": "r²SCAN", "program": "The DFT code and BoltzTraP2 26.3.1", "known_error": "In our tests on 28 metals, its plasma frequencies missed the measured ones by 13% in the median and were mostly too high, most of all in the magnets Fe and FeSn, at 1.7 and 2.6 times the measured."}, "notes": ["BoltzTraP2 interpolated the bands from 1176 irreducible k-points. The sums over the Fermi surface are at 300 K, without spin–orbit coupling. The plasma frequency is Drude's, unscreened. All electrons are taken to have one mean free path λ, which isn't calculated. Correlations that make electrons heavier are left out.", "These are the figures of the magnetic order that is given, and can change much with that order."], "caution": "The crystal's structure or ground state is in some doubt; see the notes after the results.", "values": {"plasma_frequency_eV": 4.31, "rms_fermi_velocity_1e5_m_per_s": 6.46, "resistivity_times_mean_free_path_1e-16_ohm_m2": 18.1, "lowest_plasma_frequency_eV": 3.38, "highest_plasma_frequency_eV": 5.74, "resistivity_times_mean_free_path_along_best_axis_1e-16_ohm_m2": 11.0, "resistivity_times_mean_free_path_along_worst_axis_1e-16_ohm_m2": 26.7, "spin_polarisation_of_current_percent": 16}, "structure": {"cell": {"a": 7.879, "c": 4.399}, "sites": [["Ca", "3f", 0.4035, 0, 0], ["Mg", "3g", 0.7631, 0, 0.5], ["In", "2d", "1/3", "2/3", 0.5]], "relaxed_in": "r²SCAN", "starting_structure": "a calculated one from the Alexandria database"}, "ground_state": {"method": "r²SCAN", "program": "dft", "energy_above_hull_meV_per_atom": 99, "magnetic_order": "ferromagnetic", "kind_of_order_is_decided_in_this_method": false}, "notes_on_the_results": {"notes": ["The plasma frequency is 3.38 eV in the ab plane and 5.74 along c, with a root mean square of 4.31.", "The resistivity times λ is 26.7 × 10⁻¹⁶ Ω m² in the ab plane and 11.0 along c, with a harmonic mean of 18.1.", "The mean plasma frequency is 3.28 eV for the majority spin and 2.80 eV for the minority spin, which add in squares. In these sums the two spins have 0.29 and 0.21 states per eV and atom, with root-mean-square velocities of 6.43 and 6.50 × 10⁵ m/s. With one relaxation time, the current's spin polarisation is 16%, in favour of the majority spin.", "The remaining notes are on the crystal's structure and ground state.", "The magnetic order is undecided, since the lowest states are too close to rank with confidence. DFT often gives a metal weak moments that the real one lacks, so this one's may not be real."]}, "run_times": {"this_property": ["r²SCAN single point with band energies, 9 runs (8 atoms, 539 k-points, spin-polarised): from 24 s (bands at 209 k-points) to 60 s (bands at 320 k-points) on 16 vCPUs (AMD EPYC), summing to 6.0 min.", "BoltzTraP2, band interpolation and Boltzmann transport, 5 runs (8 atoms, 12 bands): from 9 s (42 irreducible k-points) to 25 s (1,176 irreducible k-points) on 4 vCPUs (AMD EPYC), summing to 78 s.", "Together these used 1.7 vCPU-hours."]}}